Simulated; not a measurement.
{"formula": "C16H30N4O2S2", "space_group": "P-1", "property": "spin–orbit splittings at the band edges", "method": {"name": "r²SCAN with spin–orbit coupling", "program": "dft", "known_error": "In our tests on 11 semiconductors with no atom heavier than tellurium, r²SCAN's split-off energies were typically 5% under the measured ones (in Carrier and Wei, arXiv:cond-mat/0403409), while its gaps are usually too narrow, and its spin splittings have had only one test against measurement (Sakano et al., arXiv:1205.3005)."}, "notes": ["The bands, and so the gap, were made self-consistent with spin–orbit coupling, with no atom moved.", "The crystal has an inversion, which with time reversal keeps every level twofold, so no band's spins are split.", "Coordinates of k are in the reciprocal axes of the conventional cell.", "The remaining notes are on the crystal's structure and ground state.", "In a crystal of molecules, the gap in r²SCAN+rVV10 was typically 35 to 45% narrower than by G₀W₀ in our tests."], "structure": {"cell": {"a": 4.8, "b": 6.289, "c": 15.396, "alpha": 86.06, "beta": 86.8, "gamma": 81.42}, "sites": [["C", "2i", 0.0224, 0.3898, 0.4809], ["C", "2i", 0.0704, 0.1582, 0.6213], ["C", "2i", 0.1671, 0.066, 0.777], ["C", "2i", 0.2145, 0.6548, 0.935], ["C", "2i", 0.2117, 0.2206, 0.5349], ["C", "2i", 0.3366, 0.8605, 0.909], ["C", "2i", 0.3987, 0.6161, 0.7123], ["C", "2i", 0.4521, 0.2406, 0.2361], ["H", "2i", 0.0021, 0.6654, 0.9116], ["H", "2i", 0.1157, 0.4021, 0.4146], ["H", "2i", 0.1817, 0.6649, 0.524], ["H", "2i", 0.2018, 0.632, 1.0058], ["H", "2i", 0.2103, 0.9977, 0.9386], ["H", "2i", 0.2575, 0.073, 0.4994], ["H", "2i", 0.2558, 0.5312, 0.7548], ["H", "2i", 0.2767, 0.7097, 0.6615], ["H", "2i", 0.3421, 0.5129, 0.9087], ["H", "2i", 0.3185, 0.3395, 0.1894], ["H", "2i", 0.3136, 0.1506, 0.2781], ["H", "2i", 0.4136, 0.2732, 0.5452], ["H", "2i", 0.4543, 0.1223, 0.6751], ["H", "2i", 0.4458, 0.505, 0.3177], ["H", "2i", 0.4471, 0.1512, 0.0702], ["O", "2i", 0.181, 0.8618, 0.3736], ["N", "2i", 0.2446, 0.1166, 0.6891], ["N", "2i", 0.3475, 0.9087, 0.8148], ["S", "2i", 0.1147, 0.7965, 0.1734]], "relaxed_in": "r²SCAN+rVV10", "starting_structure": "a measured one from the Crystallography Open Database"}, "values": {"r²SCAN_gap_without_the_coupling_eV": 2.94, "r²SCAN_gap_with_the_coupling_eV": 2.94, "valence_top_at": "near k = (0.46, −0.04, 0.08)", "conduction_bottom_at": "zone-boundary point k = (0.5, 0.5, 0.5)", "valence_spin_splitting_meV": 0, "valence_spin_splitting_coefficient_α_eV_Å": 0, "conduction_spin_splitting_meV": 0, "conduction_spin_splitting_coefficient_α_eV_Å": 0}, "ground_state": {"method": "r²SCAN+rVV10", "program": "dft", "energy_above_hull_meV_per_atom": 122, "magnetic_order": "none"}, "notes_on_the_results": {"notes": ["Without the coupling, neither edge is a threefold level that lies clear of the other bands, so no split-off energy is given."]}, "run_times": {"this_property": ["r²SCAN single point, 2 runs (54 atoms): 7 s (24 k-points) and 15 s (96 k-points) on 16 vCPUs (AMD EPYC).", "r²SCAN single point with band energies, 2 runs (54 atoms, 24 k-points): 17 s (bands at 79 k-points) and 23 s (bands at 67 k-points) on 16 vCPUs (AMD EPYC).", "r²SCAN+SOC single point with band energies (54 atoms, 24 k-points, with a search for the band edges over many further k-points): 19 s on 16 vCPUs (AMD EPYC).", "Together these used 22 vCPU-minutes."]}}